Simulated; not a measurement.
{"formula": "Ba2Cu5F14", "space_group": "C2/c", "property": "Raman spectrum", "method": {"name": "harmonic modes at Γ, from force constants by displacements in r²SCAN", "program": "The DFT code, with our own scripts for the modes and their symmetries", "known_error": "In our tests on 11 magnets with a gap, ten of them with a U, half of 62 measured Raman lines were met within 1.2%, and nine in ten within 3.8%."}, "notes": ["Only a few kinds of bond are examined in naming a mode's motion, so it may also stretch others.", "Scattering by magnons is left out.", "Wavevectors q are in the reciprocal axes of the conventional cell.", "The remaining notes are on the crystal's structure and ground state.", "r²SCAN can choose the wrong magnetic order, or give one to a crystal that really has none."], "caution": "Some of these results are doubtful; see the notes after them.", "structure": {"cell": {"a": 18.123, "b": 6.637, "c": 10.358, "beta": 117.19}, "sites": [["Ba", "8f", 0.1628, 0.1165, 0.1299], ["Cu", "4e", 0, 0.1471, 0.25], ["Cu", "8f", 0.0353, 0.3592, 0.6399], ["Cu", "8f", 0.1751, 0.3808, 0.4921], ["F", "8f", 0.0314, 0.0742, 0.6412], ["F", "8f", 0.0364, 0.3526, 0.1327], ["F", "8f", 0.0769, 0.3711, 0.8883], ["F", "8f", 0.1094, 0.1482, 0.3955], ["F", "8f", 0.1409, 0.3407, 0.6408], ["F", "8f", 0.2223, 0.3654, 0.3633], ["F", "8f", 0.2506, 0.4211, 0.1059]], "relaxed_in": "r²SCAN", "starting_structure": "a measured one from the Crystallography Open Database"}, "values": {"lines_allowed_by_symmetry": 63, "strongest_line_cm-1": null, "strongest_line_percent_of_area": null, "strongest_line_efficiency_1e-9_per_cm_per_sr": null, "total_efficiency_1e-9_per_cm_per_sr": null, "lines": [{"frequency_cm-1": 27, "symmetry": "Bg", "kinetic_energy_and_motion": "F 69%, Cu 25%"}, {"frequency_cm-1": 48, "symmetry": "Bg", "kinetic_energy_and_motion": "Ba 65%, F 23%"}, {"frequency_cm-1": 59, "symmetry": "Ag", "kinetic_energy_and_motion": "Ba 69%, F 25%"}, {"frequency_cm-1": 72, "symmetry": "Bg", "kinetic_energy_and_motion": "Ba 52%, Cu 26%, F 22%"}, {"frequency_cm-1": 74, "symmetry": "Ag", "kinetic_energy_and_motion": "Ba 63%, F 27%"}, {"frequency_cm-1": 80, "symmetry": "Ag", "kinetic_energy_and_motion": "Ba 80%"}, {"frequency_cm-1": 86, "symmetry": "Ag", "kinetic_energy_and_motion": "Cu 61%, F 32%"}, {"frequency_cm-1": 86, "symmetry": "Bg", "kinetic_energy_and_motion": "Ba 53%, F 28%, Cu 19%"}, {"frequency_cm-1": 93, "symmetry": "Ag", "kinetic_energy_and_motion": "Cu 46%, F 31%, Ba 22%"}, {"frequency_cm-1": 102, "symmetry": "Bg", "kinetic_energy_and_motion": "F 37%, Ba 32%, Cu 31%"}, {"frequency_cm-1": 105, "symmetry": "Ag", "kinetic_energy_and_motion": "F 54%, Cu 33%"}, {"frequency_cm-1": 111, "symmetry": "Bg", "kinetic_energy_and_motion": "Cu 35%, F 34%, Ba 31%"}, {"frequency_cm-1": 113, "symmetry": "Bg", "kinetic_energy_and_motion": "Cu 68%, F 24%"}, {"frequency_cm-1": 118, "symmetry": "Ag", "kinetic_energy_and_motion": "Cu 55%, F 41%"}, {"frequency_cm-1": 128, "symmetry": "Bg", "kinetic_energy_and_motion": "F 68%, Cu 30%"}, {"frequency_cm-1": 131, "symmetry": "Bg", "kinetic_energy_and_motion": "F 58%, Cu 40%"}, {"frequency_cm-1": 138, "symmetry": "Bg", "kinetic_energy_and_motion": "F 45%, Cu 43%"}, {"frequency_cm-1": 139, "symmetry": "Ag", "kinetic_energy_and_motion": "F 58%, Cu 30%"}, {"frequency_cm-1": 152, "symmetry": "Ag", "kinetic_energy_and_motion": "Cu 65%, F 27%"}, {"frequency_cm-1": 154, "symmetry": "Bg", "kinetic_energy_and_motion": "F 51%, Cu 39%"}, {"frequency_cm-1": 155, "symmetry": "Ag", "kinetic_energy_and_motion": "F 49%, Cu 48%"}, {"frequency_cm-1": 158, "symmetry": "Bg", "kinetic_energy_and_motion": "F 62%, Cu 36%"}, {"frequency_cm-1": 166, "symmetry": "Ag", "kinetic_energy_and_motion": "F 58%, Cu 35%"}, {"frequency_cm-1": 166, "symmetry": "Bg", "kinetic_energy_and_motion": "F 47%, Cu 43%"}, {"frequency_cm-1": 169, "symmetry": "Ag", "kinetic_energy_and_motion": "F 74%, Cu 23%"}, {"frequency_cm-1": 183, "symmetry": "Ag", "kinetic_energy_and_motion": "F 86%"}, {"frequency_cm-1": 183, "symmetry": "Bg", "kinetic_energy_and_motion": "F 71%, Cu 29%"}, {"frequency_cm-1": 192, "symmetry": "Bg", "kinetic_energy_and_motion": "F 71%, Cu 24%"}, {"frequency_cm-1": 196, "symmetry": "Ag", "kinetic_energy_and_motion": "F 87%"}, {"frequency_cm-1": 202, "symmetry": "Bg", "kinetic_energy_and_motion": "F 88%"}, {"frequency_cm-1": 206, "symmetry": "Ag", "kinetic_energy_and_motion": "F 94%"}, {"frequency_cm-1": 228, "symmetry": "Ag", "kinetic_energy_and_motion": "F 81%, Cu 18%"}, {"frequency_cm-1": 229, "symmetry": "Ag", "kinetic_energy_and_motion": "F 81%, Cu 18%"}, {"frequency_cm-1": 235, "symmetry": "Bg", "kinetic_energy_and_motion": "F 86%"}, {"frequency_cm-1": 239, "symmetry": "Bg", "kinetic_energy_and_motion": "F 84%"}, {"frequency_cm-1": 246, "symmetry": "Bg", "kinetic_energy_and_motion": "F 85%"}, {"frequency_cm-1": 258, "symmetry": "Bg", "kinetic_energy_and_motion": "F 92%"}, {"frequency_cm-1": 264, "symmetry": "Ag", "kinetic_energy_and_motion": "F 77%, Cu 22%"}, {"frequency_cm-1": 266, "symmetry": "Bg", "kinetic_energy_and_motion": "F 81%, Cu 16%"}, {"frequency_cm-1": 267, "symmetry": "Ag", "kinetic_energy_and_motion": "F 81%, Cu 17%"}, {"frequency_cm-1": 279, "symmetry": "Ag", "kinetic_energy_and_motion": "F 92%"}, {"frequency_cm-1": 279, "symmetry": "Bg", "kinetic_energy_and_motion": "F 86%"}, {"frequency_cm-1": 288, "symmetry": "Ag", "kinetic_energy_and_motion": "F 88%"}, {"frequency_cm-1": 300, "symmetry": "Ag", "kinetic_energy_and_motion": "F 88%"}, {"frequency_cm-1": 300, "symmetry": "Bg", "kinetic_energy_and_motion": "F 86%"}, {"frequency_cm-1": 307, "symmetry": "Ag", "kinetic_energy_and_motion": "F 91%"}, {"frequency_cm-1": 326, "symmetry": "Bg", "kinetic_energy_and_motion": "F 85%"}, {"frequency_cm-1": 330, "symmetry": "Bg", "kinetic_energy_and_motion": "F 83%, Cu 17%"}, {"frequency_cm-1": 332, "symmetry": "Ag", "kinetic_energy_and_motion": "F 88%; stretches Cu–F"}, {"frequency_cm-1": 361, "symmetry": "Ag", "kinetic_energy_and_motion": "F 89%; stretches Cu–F"}, {"frequency_cm-1": 386, "symmetry": "Bg", "kinetic_energy_and_motion": "F 80%, Cu 20%; stretches Cu–F"}, {"frequency_cm-1": 423, "symmetry": "Bg", "kinetic_energy_and_motion": "F 65%, Cu 35%; stretches Cu–F"}, {"frequency_cm-1": 423, "symmetry": "Ag", "kinetic_energy_and_motion": "F 71%, Cu 29%; stretches Cu–F"}, {"frequency_cm-1": 431, "symmetry": "Bg", "kinetic_energy_and_motion": "F 67%, Cu 33%; stretches Cu–F"}, {"frequency_cm-1": 441, "symmetry": "Ag", "kinetic_energy_and_motion": "F 80%, Cu 19%; stretches Cu–F"}, {"frequency_cm-1": 457, "symmetry": "Bg", "kinetic_energy_and_motion": "F 84%, Cu 16%; stretches Cu–F"}, {"frequency_cm-1": 462, "symmetry": "Ag", "kinetic_energy_and_motion": "F 76%, Cu 24%; stretches Cu–F"}, {"frequency_cm-1": 482, "symmetry": "Bg", "kinetic_energy_and_motion": "F 77%, Cu 23%; stretches Cu–F"}, {"frequency_cm-1": 485, "symmetry": "Ag", "kinetic_energy_and_motion": "F 85%; stretches Cu–F"}, {"frequency_cm-1": 504, "symmetry": "Bg", "kinetic_energy_and_motion": "F 84%, Cu 16%; stretches Cu–F"}, {"frequency_cm-1": 511, "symmetry": "Ag", "kinetic_energy_and_motion": "F 85%; stretches Cu–F"}, {"frequency_cm-1": 525, "symmetry": "Ag", "kinetic_energy_and_motion": "F 91%; stretches Cu–F"}, {"frequency_cm-1": 551, "symmetry": "Bg", "kinetic_energy_and_motion": "F 79%, Cu 21%; stretches Cu–F"}], "optical_modes_by_where_symmetry_allows_them": {"Raman": "31Ag + 32Bg", "infrared": "30Au + 30Bu"}}, "ground_state": {"method": "r²SCAN", "program": "dft", "energy_above_hull_meV_per_atom": 0, "magnetic_order": "antiferromagnetic"}, "notes_on_the_results": {"notes": ["The lines' areas aren't calculated. The DFT code gives a magnet's only in a GGA, and in PBEsol without a U this one has no gap, or almost none.", "The lowest frequency is too near zero to tell whether the crystal would distort, since for such a vibration a real one under 47 cm⁻¹ can't be told from an imaginary one.", "An imaginary mode, Bu at 13i cm⁻¹, isn't Raman-active, and so isn't among the lines.", "Its harmonic spectrum, by frozen waves, has a mode of 27i cm⁻¹ at q = (1, 0, 1/2), so the crystal may distort at 0 K, and all of this is for the undistorted structure.", "The remaining notes are on the crystal's structure and ground state.", "Without a U, the gap in r²SCAN of a compound with moments on an open d shell can be several times too narrow."]}, "run_times": {"this_property": ["r²SCAN finite-difference Γ-point phonons with their ground state (42 atoms, 45 k-points, spin-polarised): 47 min on 16 vCPUs (AMD EPYC).", "PBEsol single point (42 atoms, 24 k-points, spin-polarised): 24 s on 16 vCPUs (Intel Xeon).", "Together these used 13 vCPU-hours."]}}